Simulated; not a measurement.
{"material": "amorphous Sb₃₁Ge₁₁S₃₃Se₂₅", "family": "selector and phase-change alloys", "design": {"base": "S", "second": "Sb", "second_percent": 31, "third": "Ge", "third_percent": 11, "fourth": "Se", "fourth_percent": 25}, "nominal_atomic_percent": {"Ge": 11.0, "S": 33.0, "Sb": 31.0, "Se": 25.0}, "method": "One cell of this glass, which learned potentials quenched from the melt and DFT then relaxed. One cell's values scatter about the glass's. The melts were cooled under a load, which was chosen to bring six trial glasses near their measured densities. So fast a quench leaves more disorder than a real glass has, and the composition may really crystallise or unmix. VASP then calculated the cells in r²SCAN+rVV10 at one k-point, without spin. A cell counts as relaxed if no force is over 0.15 eV/Å. A learned potential proposes how the ions follow a strain or a field, and directions in which it slides are pinned. That can leave one cell's modulus a fifth too high. The moduli are Voigt's averages, an upper bound. Neighbours are counted within 0.4 Å of the sum of their covalent radii but not across four-membered rings, and their means are over the atoms. The mean bond length averages each kind of bond's median. The formation energy is from the elements' crystals and molecules, whose runs had their own cutoff and k-meshes, with no correction. The electrons' responses are plain r²SCAN's. The spectrum is of independent electrons on a finer mesh, with the empty bands raised by HSE06's shift. Tauc's line is fitted where α is 100,000 to 400,000 per cm. The index is at 1550 nm, from that spectrum alone. The index leaves out the defects' absorption, below the Tauc gap or under 0.25 eV in r²SCAN. A nearly gapless cell's index can be a fifth from the others'.", "check_against_measurements": {"summary": "Against measurements on chalcogenide films and glasses, this method's mean error, and its root-mean-square error in a change, were: density 3% low and 4% (32 cases, and 1 with no value); Young's modulus 14% low and 20% (32 cases); index 7% high and 11% (18 cases); dielectric constant κ 4% high and 24% (8 cases, and 2 with no value); Tauc gap 22% low and 29% (27 cases). Over amorphous materials of all sorts, they were 1% high and 2% for 50 bond lengths, and 1% high and 13% for 53 coordination numbers. Between like materials the Tauc gap did no better than predicting no change. There were too few cases to judge dielectric constant κ. No formation energy or thermal conductivity was compared.", "properties": {"density": {"bar": "met", "least_change_taken_as_resolved": "10%"}, "Young's modulus": {"bar": "missed, with an error in a change of 20%, against a bar of 13% and 44% for predicting no change", "least_change_taken_as_resolved": "22%"}, "refractive index": {"bar": "missed, with an error in a change of 11%, against a bar of 3.5% and 22% for predicting no change", "least_change_taken_as_resolved": "13%"}, "mean bond length": {"bar": "missed, with an error in a change of 2.7% among films, against a bar of 2% and 22% for predicting no change", "least_change_taken_as_resolved": "4%"}, "mean coordination number": {"bar": "missed, with an error in a change of 13% (15% among films), against a bar of 10% and 69% for predicting no change", "least_change_taken_as_resolved": "17%"}}, "failed": {"Tauc gap, between like materials": "an error in a change of 29%, against a bar of 9% and 24% for predicting no change"}}, "atoms_in_the_cell": {"Ge": 11, "S": 32, "Sb": 30, "Se": 24}, "density_g_per_cm3": 4.278, "youngs_modulus_gpa": 18.176, "mean_coordination": 2.639, "mean_bond_length_angstrom": 2.51, "formation_energy_ev_per_atom": -0.193, "static_dielectric_constant": 23.248, "refractive_index": 2.874, "tauc_gap_ev": 1.512, "bulk_modulus_gpa": 15.058, "shear_modulus_gpa": 6.997, "electronic_dielectric_constant": 9.036, "hse06_gap_between_levels_at_gamma_ev": 1.226, "failures": [], "structure_from_the_learned_potential": {"cubic_cell_side_angstrom": 14.165, "positions_angstrom": {"Ge": [[7.225, 6.453, 8.306], [4.687, 6.285, 3.209], [0.281, 1.964, 12.432], [12.606, 9.93, 6.384], [4.13, 8.115, 8.919], [13.992, 4.447, 10.455], [13.205, 11.123, 11.684], [6.981, 3.853, 2.96], [6.455, 12.172, 0.012], [10.54, 12.03, 3.976], [14.13, 1.963, 6.051]], "S": [[12.185, 3.783, 0.183], [3.291, 7.131, 10.718], [8.346, 2.641, 4.252], [0.27, 5.908, 12.084], [8.974, 3.919, 12.622], [8.275, 4.602, 7.661], [1.893, 1.378, 7.052], [9.633, 0.046, 8.438], [5.262, 1.075, 5.219], [1.089, 2.615, 10.442], [5.607, 4.711, 4.506], [13.861, 0.394, 4.525], [3.232, 10.677, 4.135], [4.123, 12.419, 13.495], [12.853, 7.776, 5.809], [4.059, 12.718, 7.387], [10.07, 14.064, 4.806], [6.674, 10.392, 12.648], [7.265, 11.98, 6.45], [8.9, 11.093, 2.824], [11.866, 3.792, 10.588], [4.616, 1.58, 12.488], [1.134, 10.634, 11.036], [14.155, 11.251, 5.547], [12.922, 9.846, 8.577], [5.905, 8.086, 3.618], [2.905, 2.2, 3.428], [6.134, 2.248, 1.655], [4.663, 13.064, 2.565], [0.283, 5.598, 8.628], [13.395, 11.235, 13.877], [9.49, 13.274, 11.951]], "Sb": [[11.597, 13.134, 0.453], [10.304, 6.038, 7.261], [0.907, 3.603, 2.606], [3.339, 13.892, 4.498], [2.874, 11.504, 1.8], [5.245, 10.615, 6.792], [0.845, 11.173, 8.628], [4.27, 10.235, 12.386], [11.443, 9.207, 14.07], [7.919, 2.671, 10.763], [1.341, 9.238, 4.689], [5.502, 4.067, 11.257], [11.764, 2.221, 12.516], [7.602, 0.701, 2.918], [7.212, 0.153, 12.289], [10.901, 3.053, 2.199], [13.293, 1.424, 2.323], [6.213, 14.038, 7.31], [11.427, 7.742, 3.783], [9.407, 11.292, 0.39], [1.031, 6.835, 1.804], [3.823, 0.679, 10.305], [3.071, 3.166, 5.751], [11.488, 13.851, 6.841], [10.163, 12.262, 9.844], [6.638, 6.432, 0.001], [0.839, 7.45, 10.201], [2.938, 0.949, 0.076], [6.393, 9.019, 1.401], [9.526, 5.964, 11.366]], "Se": [[12.169, 2.146, 7.32], [3.813, 9.146, 0.731], [2.482, 6.526, 4.078], [2.241, 9.033, 7.712], [4.759, 2.747, 9.029], [12.513, 12.131, 2.704], [0.313, 9.297, 2.266], [8.829, 8.129, 7.874], [8.265, 5.444, 1.784], [12.88, 5.911, 2.591], [12.635, 13.08, 10.431], [0.524, 4.146, 5.345], [9.832, 5.936, 4.724], [11.542, 9.444, 11.482], [4.392, 5.46, 1.046], [5.041, 6.581, 7.329], [5.711, 9.818, 9.295], [1.702, 3.258, 13.962], [9.599, 1.0, 1.102], [10.409, 10.612, 5.943], [9.406, 7.383, 13.492], [6.86, 6.439, 10.669], [1.204, 13.969, 12.713], [5.952, 13.224, 10.283]]}}, "structure_relaxed_by_dft": {"cubic_cell_side_angstrom": 14.198, "positions_angstrom": {"Ge": [[7.157, 6.605, 8.4], [4.676, 6.399, 3.221], [0.364, 2.199, 12.403], [12.567, 10.117, 6.25], [3.94, 8.194, 8.944], [13.931, 4.614, 10.362], [13.245, 11.334, 11.621], [6.952, 3.91, 2.997], [6.538, 11.893, 14.142], [10.434, 12.118, 3.907], [13.945, 1.93, 6.002]], "S": [[12.229, 4.28, 0.104], [3.025, 7.211, 10.707], [8.462, 2.788, 4.207], [14.072, 6.167, 11.966], [9.076, 4.104, 12.562], [8.21, 4.781, 7.714], [0.726, 0.733, 7.623], [9.721, 0.526, 8.564], [5.806, 0.782, 5.131], [1.262, 3.008, 10.508], [5.509, 4.735, 4.483], [13.56, 0.45, 4.384], [3.185, 10.443, 3.775], [4.219, 12.415, 13.312], [12.766, 7.916, 5.836], [4.304, 13.068, 7.808], [9.778, 14.075, 4.823], [6.666, 10.093, 12.556], [7.48, 11.947, 7.017], [8.785, 11.313, 2.634], [11.896, 3.697, 10.426], [4.658, 1.77, 12.486], [1.1, 10.819, 10.875], [14.139, 11.406, 5.434], [12.877, 10.139, 8.461], [5.902, 8.207, 3.48], [2.404, 13.782, 4.639], [6.123, 2.273, 1.714], [4.822, 12.888, 2.118], [0.106, 5.775, 8.515], [13.488, 11.354, 13.824], [9.676, 13.902, 12.062]], "Sb": [[11.618, 13.32, 0.429], [10.21, 6.218, 7.199], [1.743, 3.205, 2.748], [4.644, 12.842, 4.576], [2.816, 11.516, 1.577], [5.361, 10.868, 6.961], [0.872, 11.263, 8.376], [4.239, 10.201, 12.243], [11.649, 9.275, 14.033], [7.725, 2.902, 10.801], [1.161, 9.21, 4.455], [5.491, 4.483, 11.511], [11.845, 2.537, 12.603], [7.733, 0.806, 2.961], [7.324, 0.517, 12.555], [11.231, 3.284, 2.178], [13.619, 1.605, 2.23], [6.537, 0.112, 7.597], [11.626, 7.613, 3.655], [9.543, 11.309, 0.264], [0.927, 5.975, 2.108], [4.09, 0.361, 10.453], [2.895, 1.199, 6.447], [11.342, 0.066, 6.762], [10.12, 12.725, 9.988], [6.503, 6.184, 14.071], [0.603, 7.655, 10.084], [3.02, 1.054, 0.02], [6.323, 9.098, 1.13], [9.622, 6.21, 11.466]], "Se": [[11.776, 2.646, 6.619], [3.732, 9.162, 0.545], [2.484, 6.557, 4.199], [2.128, 8.999, 7.582], [4.922, 2.208, 8.899], [12.418, 12.145, 2.658], [0.035, 8.934, 2.213], [8.741, 8.293, 7.96], [8.196, 5.437, 1.715], [13.035, 5.399, 3.546], [12.663, 13.337, 10.462], [1.463, 3.474, 5.506], [9.606, 6.251, 4.711], [11.516, 9.699, 11.447], [4.292, 5.491, 1.063], [4.975, 6.652, 7.44], [5.537, 9.864, 9.434], [1.792, 3.37, 13.996], [9.801, 1.194, 1.08], [10.342, 10.691, 5.825], [9.442, 7.571, 13.614], [6.927, 6.683, 10.803], [1.232, 14.195, 12.652], [6.448, 13.312, 10.524]]}}, "run_times": ["melt and quench on a learned NEP in LAMMPS, and an anneal on PET-MAD-S 1.6, 6 runs (97 to 103 atoms): 733 to 1,381 s each on 4 vCPUs (AMD EPYC, Intel Xeon).", "r²SCAN+rVV10 relaxation in VASP, 6 runs (97 to 103 atoms): 1,044 to 3,124 s each on 16 vCPUs (AMD EPYC, Intel Xeon).", "r²SCAN response to a field in VASP, 4 runs (97 to 103 atoms): 1,404 to 3,698 s each on 16 vCPUs (AMD EPYC, Intel Xeon).", "r²SCAN+rVV10 force constants in VASP, 3 runs (97 to 103 atoms): 685 to 744 s each on 16 vCPUs (AMD EPYC).", "r²SCAN+rVV10 elastic constants in VASP, 5 runs (97 to 103 atoms): 622 to 1,628 s each on 16 vCPUs (AMD EPYC, Intel Xeon).", "HSE06 levels in VASP, 4 runs (97 to 103 atoms): 142 to 259 s each on 16 vCPUs (AMD EPYC, Intel Xeon).", "r²SCAN optical spectrum in VASP, 4 runs (97 to 103 atoms): 643 to 1,464 s each on 16 vCPUs (AMD EPYC).", "r²SCAN+rVV10 elastic constants in VASP, with no result: 217 s on 16 vCPUs (AMD EPYC)."]}